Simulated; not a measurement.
{"formula": "Sr3Rh7Ga2", "space_group": "R-3m", "property": "electric field gradients and quadrupole couplings", "method": {"name": "r²SCAN", "program": "dft", "known_error": "In our tests on 74 crystals, 83 quadrupole couplings of various elements lay typically 10% from the measured ones, and within 25% four times in five, though small ones can be far off."}, "notes": ["The gradients are for atoms at rest. Vzz is the tensor's principal value of largest size. A coupling is the size of eQVzz/h, for the isotope's tabulated quadrupole moment Q (Stone, IAEA, INDC(NDS)-0833, 2021). A site's number counts its element's sites in the structure's order."], "caution": "Some of these results are doubtful; see the notes after them.", "structure": {"cell": {"a": 5.547, "c": 24.59}, "sites": [["Sr", "3a", 0, 0, 0], ["Sr", "6c", 0, 0, 0.14], ["Rh", "3b", 0, 0, 0.5], ["Rh", "18h", 0.166, 0.834, 0.2538], ["Ga", "6c", 0, 0, 0.3346]], "relaxed_in": "r²SCAN", "starting_structure": "a calculated one from the Alexandria database"}, "values": {"sites": {"Sr1": {"Vzz_1e21_V_per_m2": 4.56, "asymmetry": 0.0, "isotope": "87Sr", "quadrupole_coupling_size_MHz": 33.6, "highest_NQR_line_MHz": 5.6}, "Sr2": {"Vzz_1e21_V_per_m2": 0.69, "asymmetry": 0.0, "isotope": "87Sr", "quadrupole_coupling_size_MHz": 5.12, "highest_NQR_line_MHz": 0.854}, "Rh1": {"Vzz_1e21_V_per_m2": -2.5, "asymmetry": 0.0}, "Rh2": {"Vzz_1e21_V_per_m2": -6.75, "asymmetry": 0.15}, "Ga": {"Vzz_1e21_V_per_m2": -10.9, "asymmetry": 0.0, "Vzz_axis": "along c", "isotope": "69Ga", "quadrupole_coupling_size_MHz": 45.2, "highest_NQR_line_MHz": 22.6}}}, "ground_state": {"method": "r²SCAN", "program": "dft", "energy_above_hull_meV_per_atom": 0, "magnetic_order": "none"}, "notes_on_the_results": {"notes": ["By Löwdin's projections, Ga's p orbital along the axis of Vzz holds 0.83 electrons, and the two across it 0.63 each on average. These counts move charge from anions to cations, so they compare only between sites with like neighbours, and to about 0.03 electron. In our tests an imbalance of under 0.2 electron followed the gradient poorly.", "At Sr1, Sr2, Rh1 and Rh2, a coarser mesh of k-points may change the gradient by up to a quarter, or by 0.04 × 10²¹ V/m² where it is small."]}, "run_times": {"this_property": ["r²SCAN single point with electric field gradients (12 atoms, 864 k-points): 13 s on 16 vCPUs (AMD EPYC).", "r²SCAN single point with electric field gradients (12 atoms, 450 k-points): 24 s on 4 vCPUs (AMD EPYC).", "r²SCAN single point (12 atoms, 450 k-points): 35 s on 4 vCPUs (AMD EPYC).", "Together these used 7.4 vCPU-minutes."]}}